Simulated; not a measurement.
{"what": "Decomposition of Al(N(CH3)2)2(Me-amd) in the gas", "formula": "AlC8H21N4", "abbreviations": {"Me-amd": "N,N'-dimethylacetamidinate, C4H9N2"}, "about": "The first step by which one uncharged molecule falls into two, in the gas, which competes with atomic layer deposition. Routes of several steps, chains of radicals, reactions between molecules and those on surfaces weren't searched, and any of them can be far faster. The molecule is a precursor, a co-reactant or a possible by-product of a cycle that deposits a conductor, and may never have been made. Formulas show which atoms are joined, and no multiple bonds.", "method": {"program": "The DFT code, in Gaussian basis sets, with all electrons and scalar relativity (X2C), but for the values that are marked as in plane waves.", "search": "The learned potential OrbMol-v2 searched each species' shapes, conformers and spins. It also ranked the breaking of every bond outside a ring, and the usual eliminations, in which an atom or group moves through a ring of up to six to another that then leaves. It sought the saddles of up to six with low products. DFT followed the loss of each ligand from a metal, and what the potential found likeliest of the rest. Retro-ene steps, those that break two bonds of a ring, and most within one alkyl group weren't searched.", "structures": "The lowest few forms of each low spin, and the saddles, were relaxed in PBE0-D3(BJ), which also gave the harmonic vibrations. That used x2c-TZVPPall on C and H, and the energies' basis on other atoms.", "energies": "Single points on those structures, each with a search for lower electronic states, in x2c-TZVPPall (quadruple zeta from K on) with added diffuse functions, and with no counterpoise correction. Open shells are unrestricted, and so is a singlet where that lowers it. Each species has the spin that is lowest in ωB97M-V, which is the main method, and a saddle has the molecule's. ωB97M(2) is a double hybrid, which can fail badly for a partly filled d shell.", "CCSD(T)": "On restricted Hartree–Fock orbitals, in x2c-TZVPPall, plus MP2's change on going to x2c-QZVPPall with added diffuse functions. Hf to Hg instead have cc-pwCVTZ-PP and cc-pwCVQZ-PP, with core potentials. The valence is correlated, with any shells just under it. It isn't extrapolated to a complete basis.", "plane_waves": "Four functionals that are used on metals' surfaces are shown for comparison, and enter no rate. They are PAW single points on the same structures and spins, with 10 Å or more between periodic images, and cutoffs centred on 510 or 570 eV. RPBE has no dispersion, and optB88-vdW is close kin to rev-vdW-DF2, so their agreement shows little.", "thermal_terms": "An ideal gas of rigid rotors with unscaled harmonic vibrations, in one conformer. The entropy of modes under about 100 cm⁻¹ is damped by Grimme's formula. All the methods share these terms, and the spin–orbit shift.", "charges_and_bond_orders": "Intrinsic charges come from the DFT code's own form of intrinsic atomic orbitals, and bond orders are Wiberg–Mayer indices in similar orbitals.", "rates": "A channel with a saddle has transition-state theory's rate, with no tunnelling. One without is a rough ceiling, as no path was calculated: the equilibrium constant, times the rate at which its products would rejoin at every collision of hard spheres 5 Å across. That ceiling and kT/h cap every channel. A barrier to rejoining, a change of spin or the need to line up can make the real rate lower by powers of ten. Each is then slowed to 100 Pa of N2 by Lindemann and Hinshelwood's formula, with strong collisions and harmonic states. They're forward rates alone, and an error of 10 kJ/mol changes one 8-fold at 300 °C. The shared entropies' error can be tenfold too, and isn't in the spread."}, "check_against_measurements": "A check on 9 measured activation energies (of β-hydride elimination from alkyls of B, Al and Ga, and of the decay of SiH4, Si2H6 and GeH4) missed its marks, as only 5 gave a saddle in PBE0. With ωB97M-V added for such saddles, 9 of the same cases give one, and ωB97M-V is off by a mean of 10 kJ/mol (6.3%), and most on Si2H6, whose saddle lies under its products. Its changes between like molecules are 83% off, and too few are clear for a verdict. On 36 measured main-group bond enthalpies (nearly all to H, halogens or alkyls, and none of them to Ga or In), ωB97M-V is off by a mean of 10 kJ/mol (3.1%), and passes the marks that were set beforehand. Those had too few cases like this molecule's fastest channel to check it. Against 5 measured rates of silanes' and aluminium alkyls' eliminations at high pressure, the rates were off by a mean factor of 18.1 in ωB97M-V, 19.8 in PBE0-D3(BJ) and 86.0 in r²SCAN-D4. As free-energy barriers, in ωB97M-V, 8 differences between them of over 0.2 eV (0.68 on average) were 29% off, and 100% had the right sign. So ωB97M-V missed our pass mark (tenfold, with differences under 50% off and 85% right in sign). No transition metal's rate was checked, nor the slowing at low pressure.", "searched": {"starts_of_the_molecule": 36, "channels_ranked_by_the_learned_potential": 17, "saddles_sought": 5, "saddles_that_it_found": 5}, "doubts": ["Some of these results are doubtful; see the notes after them."], "channels": [{"reaction": "Al(N(CH3)2)2(Me-amd) → Al(CH3NC(CH2)NCH3)(N(CH3)2) + HN(CH3)2", "how": "H moves from C to N through a ring of 6 atoms, and the bond between that N and Al breaks", "products_less_the_molecule": {"enthalpy_at_298_K_kJ_per_mol": {"ωB97M-V": 222.9, "PBE0-D3(BJ)": 224.0, "r²SCAN-D4": 227.7, "ωB97M(2)": 222.5, "CCSD(T)": 222.5}, "agreement": "They agree on its sign, and span 5 kJ/mol, or 2% of ωB97M-V's.", "the_same_in_plane_waves": {"rev-vdW-DF2": 214.6, "r²SCAN+rVV10": 229.4, "optB88-vdW": 221.8, "RPBE": 178.1}, "PBE0-D3(BJ)_entropy_at_298_K_and_1_bar_J_per_mol_K": 155}, "saddle": {"notes": "It's the lowest of 24 tries with the learned potential, refined in PBE0-D3(BJ). Only the potential's own saddle, which lies close by, was followed downhill to both sides. In ωB97M-V's enthalpy it lies below the separate products.", "over_the_molecule": {"enthalpy_at_298_K_kJ_per_mol": {"ωB97M-V": 171.3, "PBE0-D3(BJ)": 160.3, "r²SCAN-D4": 157.2, "ωB97M(2)": 170.9, "CCSD(T)": 170.0}, "agreement": "They agree on its sign, and span 14 kJ/mol, or 8% of ωB97M-V's.", "the_same_in_plane_waves": {"rev-vdW-DF2": 149.2, "r²SCAN+rVV10": 155.7, "optB88-vdW": 156.0, "RPBE": 173.6}, "PBE0-D3(BJ)_entropy_at_298_K_and_1_bar_J_per_mol_K": -43}, "in_PBE0-D3(BJ)": {"imaginary_wavenumber_cm⁻¹": 1427, "breaking": [{"bond": "C–H", "length_Å": 1.476, "PBE0_order": 0.43}, {"bond": "Al–N", "length_Å": 1.929, "PBE0_order": 0.57}], "forming": [{"bond": "N–H", "length_Å": 1.39, "PBE0_order": 0.39}], "atoms_Å": "Al 0.000 0.000 0.000; C -1.989 0.241 1.975; H -2.591 0.105 1.073; H -2.262 -0.560 2.678; H -2.293 1.193 2.434; N -0.583 0.222 1.661; C 0.248 0.398 2.820; H 0.086 -0.394 3.567; H 1.306 0.380 2.550; H 0.054 1.357 3.323; C 2.641 1.243 -0.109; H 2.914 1.406 0.941; H 3.569 1.239 -0.694; H 2.043 2.093 -0.436; N 1.908 0.000 -0.284; C 2.691 -1.116 0.221; H 3.621 -1.236 -0.349; H 2.130 -2.047 0.143; H 2.964 -0.974 1.273; C 0.009 -2.655 -1.572; H -0.346 -3.297 -0.766; H 1.097 -2.783 -1.650; H -0.427 -3.026 -2.504; N -0.402 -1.303 -1.309; C -0.022 -0.300 -2.145; C 1.130 -0.391 -2.969; H 1.377 -1.361 -3.384; H 1.339 0.438 -3.635; H 1.770 -0.194 -1.653; N -0.448 0.877 -1.613; C -0.092 2.121 -2.239; H -0.478 2.944 -1.637; H -0.537 2.205 -3.235; H 0.991 2.267 -2.355"}}, "forward_rate_at_300_°C": {"log10_per_s_in_100_Pa_of_N2": {"ωB97M-V": -4.3, "PBE0-D3(BJ)": -3.3, "r²SCAN-D4": -3.0, "ωB97M(2)": -4.3, "CCSD(T)": -4.2}, "in_ωB97M-V": {"at_high_pressure": {"log10_per_s": -4.3, "Arrhenius_energy_kJ_per_mol": 183, "log10_of_the_prefactor_per_s": 12.3}, "log10_of_the_share_of_10_Pa_of_this_reactant_that_this_step_alone_would_split_at_equilibrium": -3.9}}}, {"reaction": "Al(N(CH3)2)2(Me-amd) → AlH(N(CH3)2)(Me-amd) + CH3NCH2", "how": "H moves from C to Al through a ring of 4 atoms, and the bond between that Al and N breaks", "products_less_the_molecule": {"enthalpy_at_298_K_kJ_per_mol": {"ωB97M-V": 165.1, "PBE0-D3(BJ)": 172.9, "r²SCAN-D4": 168.7, "ωB97M(2)": 163.1, "CCSD(T)": 161.9}, "agreement": "They agree on its sign, and span 11 kJ/mol, or 7% of ωB97M-V's.", "the_same_in_plane_waves": {"rev-vdW-DF2": 152.1, "r²SCAN+rVV10": 170.6, "optB88-vdW": 153.4, "RPBE": 113.4}, "PBE0-D3(BJ)_entropy_at_298_K_and_1_bar_J_per_mol_K": 177}, "saddle": {"notes": "It's the lowest of 32 tries with the learned potential, refined in PBE0-D3(BJ). Only the potential's own saddle, which lies close by, was followed downhill to both sides.", "over_the_molecule": {"enthalpy_at_298_K_kJ_per_mol": {"ωB97M-V": 211.2, "PBE0-D3(BJ)": 206.2, "r²SCAN-D4": 194.7, "ωB97M(2)": 214.2, "CCSD(T)": 213.2}, "agreement": "They agree on its sign, and span 20 kJ/mol, or 9% of ωB97M-V's.", "the_same_in_plane_waves": {"rev-vdW-DF2": 186.2, "r²SCAN+rVV10": 194.9, "optB88-vdW": 187.0, "RPBE": 192.6}, "PBE0-D3(BJ)_entropy_at_298_K_and_1_bar_J_per_mol_K": -7}, "in_PBE0-D3(BJ)": {"imaginary_wavenumber_cm⁻¹": 408, "breaking": [{"bond": "C–H", "length_Å": 1.786, "PBE0_order": 0.24}, {"bond": "Al–N", "length_Å": 2.131, "PBE0_order": 0.33}], "forming": [{"bond": "Al–H", "length_Å": 1.71, "PBE0_order": 0.5}], "atoms_Å": "Al 0.000 0.000 0.000; C -1.768 -0.261 1.454; H -1.151 1.144 0.541; H -2.384 -0.538 0.603; H -2.245 0.394 2.187; N -0.727 -0.999 1.736; C -0.099 -0.685 3.006; H -0.847 -0.563 3.797; H 0.575 -1.490 3.293; H 0.490 0.238 2.942; C 2.382 1.494 0.317; H 2.712 1.959 1.260; H 3.284 1.371 -0.306; H 1.734 2.216 -0.186; N 1.699 0.251 0.531; C 2.534 -0.728 1.161; H 3.444 -0.926 0.572; H 2.006 -1.677 1.273; H 2.873 -0.417 2.164; C -0.920 -2.761 -1.224; H -0.977 -3.123 -0.198; H -0.183 -3.376 -1.754; H -1.896 -2.937 -1.693; N -0.565 -1.375 -1.188; C -0.398 -0.610 -2.270; C -0.584 -1.126 -3.655; H -1.560 -1.605 -3.749; H -0.497 -0.343 -4.403; H 0.170 -1.889 -3.861; N -0.043 0.603 -1.922; C 0.258 1.678 -2.816; H -0.032 2.623 -2.353; H -0.276 1.607 -3.768; H 1.331 1.738 -3.035"}}, "forward_rate_at_300_°C": {"log10_per_s_in_100_Pa_of_N2": {"ωB97M-V": -6.4, "PBE0-D3(BJ)": -5.9, "r²SCAN-D4": -4.9, "ωB97M(2)": -6.7, "CCSD(T)": -6.6}, "in_ωB97M-V": {"at_high_pressure": {"log10_per_s": -6.4, "Arrhenius_energy_kJ_per_mol": 218, "log10_of_the_prefactor_per_s": 13.5}, "log10_of_the_share_of_10_Pa_of_this_reactant_that_this_step_alone_would_split_at_equilibrium": -0.8}}}, {"reaction": "Al(N(CH3)2)2(Me-amd) → Al(CH3NCH2)(N(CH3)2)(Me-amd) + H", "how": "a covalent bond breaks", "products_less_the_molecule": {"enthalpy_at_298_K_kJ_per_mol": {"ωB97M-V": 367.4, "PBE0-D3(BJ)": 355.6, "r²SCAN-D4": 351.5, "ωB97M(2)": 371.0}, "agreement": "They agree on its sign, and span 20 kJ/mol, or 5% of ωB97M-V's.", "the_same_in_plane_waves": {"rev-vdW-DF2": 361.0, "r²SCAN+rVV10": 351.4, "optB88-vdW": 358.5, "RPBE": 340.7}, "PBE0-D3(BJ)_entropy_at_298_K_and_1_bar_J_per_mol_K": 136}, "ceiling_on_the_forward_rate_at_300_°C": {"log10_per_s_in_100_Pa_of_N2": {"ωB97M-V": -15.7, "PBE0-D3(BJ)": -14.6, "r²SCAN-D4": -14.2, "ωB97M(2)": -16.0}, "in_ωB97M-V": {"at_high_pressure": {"log10_per_s": -15.7, "Arrhenius_energy_kJ_per_mol": 370, "log10_of_the_prefactor_per_s": 18.0}, "log10_of_the_share_of_10_Pa_of_this_reactant_that_this_step_alone_would_split_at_equilibrium": -11.1}}}, {"reaction": "Al(N(CH3)2)2(Me-amd) → Al(N(CH3)2)(Me-amd) + N(CH3)2", "how": "a ligand leaves the metal", "products_less_the_molecule": {"enthalpy_at_298_K_kJ_per_mol": {"ωB97M-V": 405.9, "PBE0-D3(BJ)": 371.6, "r²SCAN-D4": 361.0, "ωB97M(2)": 397.0, "CCSD(T)": 395.6}, "agreement": "They agree on its sign, and span 45 kJ/mol, or 11% of ωB97M-V's.", "the_same_in_plane_waves": {"rev-vdW-DF2": 366.0, "r²SCAN+rVV10": 361.9, "optB88-vdW": 369.6, "RPBE": 315.8}, "PBE0-D3(BJ)_entropy_at_298_K_and_1_bar_J_per_mol_K": 200}, "ceiling_on_the_forward_rate_at_300_°C": {"log10_per_s_in_100_Pa_of_N2": {"ωB97M-V": -16.6, "PBE0-D3(BJ)": -13.5, "r²SCAN-D4": -12.5, "ωB97M(2)": -15.8, "CCSD(T)": -15.7}, "in_ωB97M-V": {"at_high_pressure": {"log10_per_s": -16.6, "Arrhenius_energy_kJ_per_mol": 405, "log10_of_the_prefactor_per_s": 20.2}, "log10_of_the_share_of_10_Pa_of_this_reactant_that_this_step_alone_would_split_at_equilibrium": -11.2}}}, {"reaction": "Al(N(CH3)2)2(Me-amd) → Al(N(CH3)2)2 + Me-amd", "how": "a ligand leaves the metal", "products_less_the_molecule": {"enthalpy_at_298_K_kJ_per_mol": {"ωB97M-V": 499.3, "PBE0-D3(BJ)": 470.0, "r²SCAN-D4": 459.0, "ωB97M(2)": 490.9, "CCSD(T)": 487.9}, "agreement": "They agree on its sign, and span 40 kJ/mol, or 8% of ωB97M-V's.", "the_same_in_plane_waves": {"rev-vdW-DF2": 452.8, "r²SCAN+rVV10": 461.3, "optB88-vdW": 456.6, "RPBE": 399.8}, "PBE0-D3(BJ)_entropy_at_298_K_and_1_bar_J_per_mol_K": 199}, "ceiling_on_the_forward_rate_at_300_°C": {"log10_per_s_in_100_Pa_of_N2": {"ωB97M-V": -25.0, "PBE0-D3(BJ)": -22.3, "r²SCAN-D4": -21.3, "ωB97M(2)": -24.2, "CCSD(T)": -24.0}, "in_ωB97M-V": {"at_high_pressure": {"log10_per_s": -25.0, "Arrhenius_energy_kJ_per_mol": 503, "log10_of_the_prefactor_per_s": 20.8}, "log10_of_the_share_of_10_Pa_of_this_reactant_that_this_step_alone_would_split_at_equilibrium": -15.3}}}], "these_channels_together": {"conditions": "10 Pa of the vapour in 100 Pa of N2. In ωB97M-V at 300 °C the fastest is Al(N(CH3)2)2(Me-amd) → Al(CH3NC(CH2)NCH3)(N(CH3)2) + HN(CH3)2, which has the rate of its saddle. It's for single molecules, with no oligomer counted.", "fastest_of_them_at_300_°C": "the same in every method", "log10_of_the_forward_rate_per_s": {"100 °C": {"ωB97M-V": -13.2, "PBE0-D3(BJ)": -13.2, "r²SCAN-D4": -13.7, "ωB97M(2)": -13.1, "CCSD(T)": -13.0}, "200 °C": {"ωB97M-V": -7.8, "PBE0-D3(BJ)": -6.6, "r²SCAN-D4": -6.9, "ωB97M(2)": -7.8, "CCSD(T)": -7.7}, "300 °C": {"ωB97M-V": -4.3, "PBE0-D3(BJ)": -3.3, "r²SCAN-D4": -3.0, "ωB97M(2)": -4.3, "CCSD(T)": -4.2}, "400 °C": {"ωB97M-V": -1.8, "PBE0-D3(BJ)": -1.0, "r²SCAN-D4": -0.7, "ωB97M(2)": -1.8, "CCSD(T)": -1.7}}, "spread_across_methods_in_powers_of_ten": {"100 °C": 0.7, "200 °C": 1.2, "300 °C": 1.3, "400 °C": 1.1}, "°C_at_which_the_forward_rate_reaches_0.01_per_s": {"ωB97M-V": 390, "PBE0-D3(BJ)": 355, "r²SCAN-D4": 340, "ωB97M(2)": 390, "CCSD(T)": 390}, "°C_at_which_Al(N(CH3)2)2(Me-amd) → Al(CH3NC(CH2)NCH3)(N(CH3)2) + HN(CH3)2_alone_would_split_1%_of_10_Pa_of_its_reactant_at_equilibrium": {"ωB97M-V": 425, "PBE0-D3(BJ)": 430, "r²SCAN-D4": 440, "ωB97M(2)": 425, "CCSD(T)": 425}}, "species": [{"species": "Al(N(CH3)2)2(Me-amd)", "spin_in_ωB97M-V": "singlet", "in_PBE0-D3(BJ)": {"ligands": [{"ligand": "N(CH3)2", "count": 2, "distances_Å": {"Al–N": [1.794]}, "summed_bond_order": 0.8, "intrinsic_charge_e": -0.44}, {"ligand": "Me-amd", "count": 1, "distances_Å": {"Al–N": [1.935, 1.939]}, "summed_bond_order": 0.94, "intrinsic_charge_e": -0.32}], "centre's_charge_e": {"intrinsic": 1.19, "Bader": 2.48}, "dipole_moment_D": 4.31, "highest_filled_level_eV": -5.25, "orbital_gap_eV": 4.81, "zero_point_energy_kJ_per_mol": 777.3, "entropy_at_298_K_J_per_mol_K": 575, "atoms_Å": "Al 0.000 0.000 0.000; C -2.455 -0.682 1.305; H -2.585 -1.220 0.363; H -2.598 -1.406 2.123; H -3.279 0.047 1.384; N -1.165 -0.054 1.363; C -0.969 0.657 2.597; H -1.022 -0.011 3.472; H 0.009 1.143 2.614; H -1.730 1.438 2.750; C 2.745 0.733 -0.352; H 3.291 1.539 0.162; H 3.499 -0.012 -0.657; H 2.317 1.156 -1.264; N 1.721 0.164 0.478; C 2.261 -0.400 1.686; H 3.006 -1.186 1.480; H 1.471 -0.847 2.293; H 2.767 0.358 2.305; C -0.830 -2.515 -1.843; H -0.695 -3.177 -0.988; H -0.154 -2.860 -2.634; H -1.858 -2.650 -2.201; N -0.561 -1.168 -1.437; C -0.680 -0.125 -2.246; C -1.114 -0.233 -3.666; H -2.100 -0.699 -3.718; H -1.156 0.738 -4.154; H -0.426 -0.878 -4.216; N -0.364 0.999 -1.621; C -0.398 2.299 -2.226; H -0.049 3.031 -1.499; H -1.407 2.597 -2.530; H 0.257 2.374 -3.101"}}, {"species": "Al(N(CH3)2)(Me-amd)", "spin_in_ωB97M-V": "doublet", "in_PBE0-D3(BJ)": {"ligands": [{"ligand": "N(CH3)2", "count": 1, "distances_Å": {"Al–N": [1.795]}, "summed_bond_order": 0.84, "intrinsic_charge_e": -0.43}, {"ligand": "Me-amd", "count": 1, "distances_Å": {"Al–N": [1.941, 1.944]}, "summed_bond_order": 1.01, "intrinsic_charge_e": -0.32}], "centre's_charge_e": {"intrinsic": 0.75, "Bader": 1.72}, "atoms_Å": "Al 0.000 0.000 0.000; C 2.115 1.875 0.145; H 1.982 2.968 0.108; H 3.153 1.669 -0.161; H 2.015 1.569 1.189; N 1.161 1.187 -0.683; C 1.259 1.560 -2.066; H 0.521 1.019 -2.664; H 1.083 2.637 -2.217; H 2.253 1.339 -2.486; C 1.450 -2.327 1.690; H 2.044 -2.579 0.812; H 0.827 -3.198 1.927; H 2.145 -2.175 2.523; N 0.680 -1.152 1.407; C -0.140 -0.583 2.280; C -0.353 -1.083 3.666; H -0.895 -2.031 3.634; H -0.924 -0.378 4.266; H 0.604 -1.274 4.152; N -0.766 0.447 1.730; C -1.749 1.251 2.395; H -1.343 1.758 3.277; H -2.629 0.678 2.708; H -2.091 2.024 1.708"}}, {"species": "N(CH3)2", "spin_in_ωB97M-V": "doublet", "in_PBE0-D3(BJ)": {"bond_lengths_Å": {"C–H": [1.09, 1.1], "C–N": [1.43]}, "atoms_Å": "C 0.000 0.000 0.000; H 0.303 0.885 -0.580; H 0.842 -0.690 0.051; H -0.813 -0.475 -0.570; N -0.434 0.366 1.310; C -1.540 1.269 1.267; H -2.394 0.826 0.733; H -1.858 1.538 2.274; H -1.280 2.189 0.720"}}, {"species": "Al(N(CH3)2)2", "spin_in_ωB97M-V": "doublet", "in_PBE0-D3(BJ)": {"ligands": [{"ligand": "N(CH3)2", "count": 2, "distances_Å": {"Al–N": [1.789]}, "summed_bond_order": 0.92, "intrinsic_charge_e": -0.38}], "centre's_charge_e": {"intrinsic": 0.76, "Bader": 1.62}, "atoms_Å": "Al 0.000 0.000 0.000; C -2.225 0.839 1.603; H -3.264 0.517 1.436; H -2.061 1.750 1.024; H -2.136 1.103 2.666; N -1.280 -0.186 1.235; C -1.411 -1.365 2.055; H -0.659 -2.112 1.786; H -1.284 -1.135 3.123; H -2.399 -1.833 1.939; C 0.889 1.719 -2.081; H 1.839 1.313 -1.725; H 0.797 1.467 -3.147; H 0.951 2.814 -2.011; N -0.213 1.198 -1.311; C -1.487 1.675 -1.792; H -1.624 1.444 -2.858; H -1.582 2.765 -1.682; H -2.311 1.211 -1.247"}}, {"species": "Me-amd", "spin_in_ωB97M-V": "doublet", "in_PBE0-D3(BJ)": {"bond_lengths_Å": {"C–H": [1.09, 1.1], "C–N": [1.32, 1.33, 1.43], "C–C": [1.5]}, "atoms_Å": "C 0.000 0.000 0.000; H -0.305 0.853 -0.605; H 0.643 0.364 0.812; H -0.892 -0.425 0.479; N 0.674 -0.959 -0.820; C 1.104 -2.068 -0.248; C 0.920 -2.362 1.213; H -0.140 -2.379 1.479; H 1.360 -3.327 1.449; H 1.391 -1.594 1.831; N 1.739 -3.004 -0.951; C 1.951 -2.793 -2.351; H 1.500 -3.632 -2.890; H 1.565 -1.849 -2.737; H 3.027 -2.865 -2.543"}}, {"species": "Al(CH3NCH2)(N(CH3)2)(Me-amd)", "spin_in_ωB97M-V": "doublet", "in_PBE0-D3(BJ)": {"ligands": [{"ligand": "CH3NCH2", "count": 1, "distances_Å": {"Al–N": [1.82]}, "summed_bond_order": 0.71, "intrinsic_charge_e": -0.49}, {"ligand": "N(CH3)2", "count": 1, "distances_Å": {"Al–N": [1.789]}, "summed_bond_order": 0.81, "intrinsic_charge_e": -0.43}, {"ligand": "Me-amd", "count": 1, "distances_Å": {"Al–N": [1.923, 1.928]}, "summed_bond_order": 0.96, "intrinsic_charge_e": -0.3}], "centre's_charge_e": {"intrinsic": 1.22, "Bader": 2.48}, "atoms_Å": "Al 0.000 0.000 0.000; C 1.868 -0.906 1.891; H 1.022 -1.233 2.476; H 2.875 -1.124 2.223; N 1.658 -0.409 0.630; C 2.858 -0.070 -0.099; H 3.496 -0.950 -0.251; H 2.607 0.337 -1.080; H 3.455 0.680 0.436; C -1.141 0.647 -2.530; H -0.682 1.236 -3.339; H -1.884 -0.015 -3.004; H -1.684 1.341 -1.885; N -0.158 -0.086 -1.780; C 0.575 -1.008 -2.606; H -0.086 -1.738 -3.098; H 1.128 -0.492 -3.406; H 1.300 -1.570 -2.014; C -1.082 2.882 0.920; H -2.112 3.236 0.802; H -0.713 3.241 1.888; H -0.482 3.358 0.146; N -0.974 1.459 0.785; C -1.675 0.600 1.514; C -2.688 1.013 2.523; H -2.212 1.622 3.294; H -3.165 0.157 2.993; H -3.454 1.631 2.051; N -1.341 -0.648 1.224; C -1.908 -1.807 1.852; H -1.420 -2.694 1.451; H -2.981 -1.907 1.659; H -1.754 -1.814 2.937"}}, {"species": "H", "spin_in_ωB97M-V": "doublet"}, {"species": "Al(CH3NC(CH2)NCH3)(N(CH3)2)", "spin_in_ωB97M-V": "singlet", "in_PBE0-D3(BJ)": {"ligands": [{"ligand": "CH3NC(CH2)NCH3", "count": 1, "distances_Å": {"Al–N": [1.782, 1.782]}, "summed_bond_order": 1.52, "intrinsic_charge_e": -0.89}, {"ligand": "N(CH3)2", "count": 1, "distances_Å": {"Al–N": [1.758]}, "summed_bond_order": 0.9, "intrinsic_charge_e": -0.36}], "centre's_charge_e": {"intrinsic": 1.26, "Bader": 2.42}, "atoms_Å": "Al 0.000 0.000 0.000; C 3.282 -1.269 0.676; H 3.759 -1.089 1.627; H 3.817 -1.840 -0.067; C 2.053 -0.793 0.423; N 1.306 -0.945 -0.759; C 1.834 -1.673 -1.867; H 2.762 -1.227 -2.246; H 1.110 -1.680 -2.682; H 2.053 -2.715 -1.604; N 1.236 -0.037 1.283; C 1.684 0.313 2.592; H 0.917 0.897 3.100; H 2.600 0.917 2.563; H 1.893 -0.572 3.204; C -2.295 0.429 -1.588; H -3.240 -0.114 -1.453; H -1.682 -0.146 -2.285; H -2.532 1.387 -2.069; N -1.610 0.622 -0.332; C -2.382 1.379 0.623; H -2.623 2.381 0.244; H -3.331 0.880 0.861; H -1.833 1.505 1.559"}}, {"species": "HN(CH3)2", "spin_in_ωB97M-V": "singlet", "in_PBE0-D3(BJ)": {"bond_lengths_Å": {"C–H": [1.09, 1.1], "C–N": [1.45], "N–H": [1.01]}, "atoms_Å": "C 0.000 0.000 0.000; H -0.868 -0.658 0.091; H -0.229 0.743 -0.765; H 0.844 -0.614 -0.354; N 0.241 0.653 1.266; H 0.952 1.363 1.157; C 0.626 -0.271 2.308; H 1.496 -0.897 2.051; H -0.209 -0.944 2.522; H 0.853 0.274 3.225"}}, {"species": "AlH(N(CH3)2)(Me-amd)", "spin_in_ωB97M-V": "singlet", "in_PBE0-D3(BJ)": {"ligands": [{"ligand": "N(CH3)2", "count": 1, "distances_Å": {"Al–N": [1.79]}, "summed_bond_order": 0.82, "intrinsic_charge_e": -0.44}, {"ligand": "Me-amd", "count": 1, "distances_Å": {"Al–N": [1.935, 1.939]}, "summed_bond_order": 0.97, "intrinsic_charge_e": -0.32}, {"ligand": "H", "count": 1, "distances_Å": {"Al–H": [1.59]}, "summed_bond_order": 0.89, "intrinsic_charge_e": -0.26}], "centre's_charge_e": {"intrinsic": 1.01, "Bader": 2.41}, "atoms_Å": "Al 0.000 0.000 0.000; C 1.432 1.771 -1.728; H 1.367 2.869 -1.679; H 2.401 1.531 -2.193; H 0.647 1.424 -2.404; N 1.289 1.163 -0.434; C 2.303 1.588 0.490; H 2.285 2.677 0.655; H 2.167 1.109 1.464; H 3.317 1.337 0.140; C -1.639 0.954 2.604; H -1.175 1.224 3.558; H -2.586 0.446 2.818; H -1.878 1.883 2.088; N -0.768 0.176 1.771; C -0.243 -0.989 2.118; C -0.462 -1.686 3.416; H -1.088 -1.105 4.089; H -0.935 -2.654 3.239; H 0.496 -1.881 3.901; N 0.510 -1.477 1.142; C 1.176 -2.743 1.217; H 1.784 -2.877 0.323; H 1.847 -2.811 2.081; H 0.478 -3.587 1.269; H -1.028 -0.349 -1.161"}}, {"species": "CH3NCH2", "spin_in_ωB97M-V": "singlet", "in_PBE0-D3(BJ)": {"bond_lengths_Å": {"C–H": [1.09, 1.1], "C–N": [1.26, 1.44]}, "atoms_Å": "C 0.000 0.000 0.000; H 0.490 0.944 -0.275; H -1.029 0.052 0.350; N 0.572 -1.117 -0.072; C 1.933 -1.149 -0.540; H 2.561 -1.608 0.227; H 1.991 -1.792 -1.421; H 2.336 -0.158 -0.790"}}], "relaxed_again_in_plane_waves": {"method": "From the same search, relaxed in rev-vdW-DF2 with the spin held, and with vibrations by finite differences. Its entropy is harmonic, at 1 bar, with softer modes raised to 50 cm⁻¹.", "species": [{"species": "Al(N(CH3)2)2(Me-amd)", "in_rev-vdW-DF2": {"spin": "singlet", "entropy_at_298_K_J_per_mol_K": 604, "wavenumbers_cm⁻¹_(imaginary_as_negative)": "40 44 45 54 65 78 89 97 101 135 158 164 197 209 220 236 244 249 266 278 281 291 305 346 385 444 560 562 587 623 668 802 944 982 987 1011 1058 1058 1068 1084 1084 1084 1104 1126 1129 1130 1142 1164 1170 1254 1258 1263 1349 1387 1393 1394 1406 1417 1418 1421 1423 1425 1427 1428 1436 1446 1448 1450 1452 1453 1454 1472 1472 1497 1531 2824 2825 2831 2835 2839 2840 2851 2852 2888 2895 2924 2935 2955 2983 2984 2990 2993 3006 3017 3019 3059"}}]}, "notes_on_the_results": {"doubts": ["The DFT code warned of Me-amd in CCSD(T) (reference not lowest), so that method's value is less sure."]}, "run_times": ["search over shapes, conformers and spins, with the learned potential OrbMol-v2, 4 runs (25 to 34 atoms): 103 to 416 s each on 16 vCPUs (AMD EPYC, Intel Xeon).", "rev-vdW-DF2 relaxations and vibrations in plane waves, in the DFT code (34 atoms): 1,550 s on 16 vCPUs (AMD EPYC).", "single points in four functionals in plane waves, in the DFT code, 7 runs (24 to 34 atoms): 92 to 259 s each on 16 vCPUs (AMD EPYC).", "PBE0-D3(BJ) relaxations and vibrations, in the DFT code, 2 runs (33 to 34 atoms): 179 to 537 s each on 16 vCPUs (AMD EPYC, Intel Xeon).", "single points in four functionals, with PBE0's charges and bond orders, in the DFT code, 4 runs (33 to 34 atoms): 110 to 249 s each on 16 vCPUs (AMD EPYC).", "survey of the ways to fall apart, with the learned potential OrbMol-v2 (34 atoms): 172 s on 16 vCPUs (AMD EPYC).", "CCSD(T) in a triple-zeta basis, and MP2 in a quadruple-zeta one, in the DFT code (34 atoms): 55 s on one H200.", "PBE0-D3(BJ) relaxations and vibrations, in the DFT code, 4 runs (19 to 26 atoms): 130 to 394 s each on 8 vCPUs (AMD EPYC).", "single points in four functionals, with PBE0's charges and bond orders, in the DFT code, 4 runs (19 to 26 atoms): 67 to 188 s each on 8 vCPUs (AMD EPYC).", "CCSD(T) in a triple-zeta basis, and MP2 in a quadruple-zeta one, in the DFT code, 4 runs (25 to 34 atoms): 25 to 87 s each on one H100.", "single points in four functionals in plane waves, in the DFT code, 7 runs (1 to 25 atoms): 61 to 341 s each on 8 vCPUs (AMD EPYC).", "search over shapes, conformers and spins, with the learned potential OrbMol-v2, 6 runs (8 to 24 atoms): 13 to 183 s each on 4 vCPUs (AMD EPYC, Intel Xeon).", "PBE0-D3(BJ) relaxations and vibrations, in the DFT code, 5 runs (1 to 15 atoms): 3 to 68 s each on 4 vCPUs (AMD EPYC).", "single points in four functionals, with PBE0's charges and bond orders, in the DFT code, 5 runs (1 to 15 atoms): 4 to 64 s each on 4 vCPUs (AMD EPYC).", "CCSD(T) in a triple-zeta basis, and MP2 in a quadruple-zeta one, in the DFT code, 3 runs (8 to 10 atoms): 8 to 25 s each on 8 vCPUs (AMD EPYC).", "CCSD(T) in a triple-zeta basis, and MP2 in a quadruple-zeta one, in the DFT code, 3 runs (15 to 19 atoms): 360 to 1,501 s each on 16 vCPUs (AMD EPYC, Intel Xeon).", "CCSD(T), with no result as it ran out of memory: 31 s on one H100.", "CCSD(T), not tried on CPUs once it had given no value on a GPU: 2 s on 4 vCPUs (AMD EPYC).", "CCSD(T) in a triple-zeta basis, and MP2 in a quadruple-zeta one, in the DFT code (1 atoms): 2 s on 4 vCPUs (AMD EPYC).", "search for a saddle point, with the learned potential OrbMol-v2, 5 runs (34 atoms): 520 to 1,227 s each on 16 vCPUs (AMD EPYC, Intel Xeon).", "CCSD(T) in a triple-zeta basis, and MP2 in a quadruple-zeta one, in the DFT code (24 atoms): 589 s on 32 vCPUs (AMD EPYC).", "single points in four functionals in plane waves, in the DFT code, in which at least one calculation stopped for want of memory, 2 runs (24 to 26 atoms): 101 to 114 s each on 8 vCPUs (AMD EPYC).", "PBE0-D3(BJ) saddle search and vibrations, in the DFT code, 2 runs (34 atoms): 170 to 186 s each on 16 vCPUs (AMD EPYC)."]}